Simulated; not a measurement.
{"formula": "Y2AuAl6Ge4", "space_group": "R-3m", "property": "optical response and colour of a metal", "method": {"name": "r²SCAN", "program": "dft", "known_error": "In our tests on 21 metals, its reflectance near 633 nm missed the measured one by 4 percentage points in the median, but by 19 to 28 in copper, TiN and AuAl₂, and in an earlier test by 38 in VN."}, "notes": ["The spectrum is that of independent particles, without local fields or spin–orbit coupling. The free electrons' damping isn't calculated, but taken as 0.1 eV. The transitions between bands are smeared by 0.1 eV, and their lifetimes, which would smooth peaks and dips, are left out.", "A reflectance is a flat surface's at normal incidence, and the colour is that of its mirror reflection in daylight. They and ε are means over polarisations. The film is free-standing and has that mean ε, and the sunlight is AM1.5G. The sphere is far smaller than the wavelength, and a value for a range is a mean over photon energy. The dip is the lowest clear local minimum from 390 to 750 nm, and its place is only rough.", "The lowest plasmon is taken as the first energy at which ε₁ rises through zero with an ε₂ under 2, or under 5 if that zero is sharp. The strongest peak of energy loss can lie far higher. Over 8 eV ε₁ often grazes zero, so the plasmon can be many eV wide, and another zero could have counted. Its energy hasn't been tested against measurement."], "values": {"unscreened_plasma_energy_of_free_electrons_eV": 4.03, "least_unscreened_plasma_energy_over_polarisations_eV": 1.47, "polarisation_of_plasmon_and_onset": "across c", "lowest_plasmon_eV": 15.61, "interband_onset_eV": null, "reflectance_percent": {"450 nm": 47, "550 nm": 48, "633 nm": 49, "650 nm": 47}, "permittivity_at_633_nm": {"ε1": 13, "ε2": 20}, "dip_in_reflectance": {"wavelength_nm": 410, "reflectance_percent": 46}, "interband_ε2": {"0.5 eV": 17, "0.75 eV": 15, "1 eV": 15, "1.25 eV": 12, "1.5 eV": 14, "2 eV": 21, "3 eV": 17, "5 eV": 11}, "colour_CIELAB": {"L*": 75, "a*": 0, "b*": 2, "C*": 2}, "sunlight_absorbed_by_an_opaque_piece_percent": 50, "daylight_through_a_10_nm_film_percent": 23, "width_of_hyperbolic_range_eV": 0.47, "absorption_of_a_small_sphere_in_water_um2_per_um3": {"400 to 700 nm": 11, "700 to 1350 nm": 6.7}, "mean_interband_ε2_from_800_to_2500_nm": 15}, "structure": {"cell": {"a": 4.217, "c": 50.934}, "sites": [["Y", "6c", 0, 0, 0.4339], ["Au", "3a", 0, 0, 0], ["Al", "6c", 0, 0, 0.0504], ["Al", "6c", 0, 0, 0.1851], ["Al", "6c", 0, 0, 0.318], ["Ge", "6c", 0, 0, 0.135], ["Ge", "6c", 0, 0, 0.2663]], "relaxed_in": "r²SCAN", "starting_structure": "a calculated one, made by putting other elements into a structure from the Materials Project or the Crystallography Open Database and relaxing it with the learned potential PET-OMat"}, "ground_state": {"method": "r²SCAN", "program": "dft", "energy_above_hull_meV_per_atom": 0, "magnetic_order": "none"}, "notes_on_the_results": {"notes": ["The free electrons' plasma energy is 4.03 eV (4.8 across c and 1.5 along c). The plasmon is given for light polarised across c, where the crystal conducts best. That polarisation's ε₁ first rises through zero at 1.19 eV, but with an ε₂ of 9.7 that is too damped to count as a plasmon. The lowest zero that is sharp, or has little loss, is the plasmon at 15.61 eV.", "Up to 8 eV, the mean ε₂ of the transitions between bands has local peaks of 21 at 2.1 eV and 19 at 4.1 eV. For light polarised across c, the ε₂ of the transitions between bands is already over 1 at 0.3 eV, the lowest energy that is looked at, so no onset is given. A clear window, in which it stays under 1 just above the plasmon, is looked for only where the plasmon lies under 5 eV.", "Between 0.5 and 5 eV, a small sphere of it in water absorbs with its most prominent peak at 1.15 eV, where its cross-section for each volume is 9.1 μm² per μm³ and ε is −1.7 + 9.7i for the polarisation that absorbs most. By 5 eV that cross-section has risen further, to 43. The sphere's plasmon needs ε₁ near −3.5 and a small ε₂.", "From 0.42 eV to 0.89 eV the crystal is hyperbolic: ε₁ is negative for one polarisation and positive for another, and in both larger in size than ε₂. The loss matters least at 0.51 eV, where ε is −61 + 37i across c and 22 + 14i along c. Its lower end is set by the positive ε₁, and just beyond it ε is 14 + 16i along c. Its upper end is set by the negative ε₁, and just beyond it ε is −15 + 15i across c."]}, "run_times": {"this_property": ["r²SCAN single point with independent-particle optics (13 atoms, 256 k-points, 85 empty bands, k·p interpolation between the k-points): 23 min on 4 vCPUs (AMD EPYC)."]}}